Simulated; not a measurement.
{"material": "amorphous SiO₂/largely crystalline HfO₂ with an oxide layer of 50% B and 50% Y", "family": "dipole layers between amorphous silica and largely crystalline hafnia", "design": {"dopant": "B", "codopant": "Y", "share": 50}, "added_cations_1e14_per_cm2": {"B": 3.63, "Y": 3.63}, "method": "Learned potentials made this structure. NEP89 quenched the two films, and PET-MAD relaxed them, and then, with every mass set to 25 u, melted the middle of the stack at 5000 K, held it at 3200 K for 4.5 ps, cooled it to 1400 K in 9 ps and then to 100 K, and relaxed it. r²SCAN at 500 eV (PAW, Γ point, dipole correction) then relaxed it for up to 12 steps, towards 0.12 eV/Å. Atoms tagged 0 stayed where the potentials put them, and those tagged 2 moved as one body. The undoped stacks' and crystalline oxides' values were calculated beforehand in the DFT code, with the same PAW files. A threshold shift is the vacuum step of a blank, which is the same stack with a layer of HfO₂, less this stack's.", "check_against_measurements": "This method missed its check: for six elements, differences between mean shifts were 0.32 V off, where 0.25 was allowed and predicting no change gives 0.44. That supports a large change's direction, and not its size. The other quantities are unchecked. No measured shift was compared for B. Measured with Y alone, in other stacks: −0.14 V for 0.1 nm of its oxide, and −0.22 V for 0.7 nm (Zheng et al., IEEE Transactions on Electron Devices, 2022).", "limits": "There is no silicon channel, gate metal or fixed charge, and the layer was put at the interface by hand. The potentials have no explicit long-range electrostatics. PET-MAD's energies favour large dipoles more than r²SCAN's do, so it probably exaggerates differences between layers. The slab's free faces can set its gap. The melt's height is fixed by an assumed volume for each oxide, which the added thickness mostly repeats.", "note": "This is one small glass. Its step scatters from glass to glass by 0.6 to 1.2 V, depending on the layer, so only the mean of many is a prediction. A state's shares are as the DFT code divides it among the atoms, and another division would give other shares.", "zero_of_the_shifts": "The blank only adds HfO₂ to HfO₂, which should shift nothing, yet its vacuum step lies 0.26 ± 0.05 V from that of the stack with no layer, for an unknown cause. So the zero of these shifts is unsure by about that much, and those from the blank were mostly more negative than the measured ones. This layer's mean shift is negative from the blank and positive from the stack with no layer, so the calculation doesn't show which way it moves a threshold.", "threshold_shift_of_all_cells_V": {"mean": -0.194, "standard_error": 0.08, "cells": 128, "mean_from_the_stack_with_no_layer": 0.071}, "r2SCAN": {"vacuum_step_hafnia_less_silica_eV": -1.318, "slab_gap_eV": 4.125, "highest_filled_state_shares": {"O": 0.95, "Si": 0.01, "Hf": 0.03, "B": 0.0, "Y": 0.01}, "lowest_empty_state_shares": {"O": 0.4, "Si": 0.0, "Hf": 0.6, "B": 0.0, "Y": 0.0}, "threshold_shift_V": -0.231, "largest_force_left_eV_per_angstrom": 0.085, "dopants": {"B": {"effective_coordination_number": 2.98, "oxygen_bond_angstrom": 1.369, "share_of_its_oxygens_on_Si": 0.45, "share_of_its_oxygens_on_Hf": 0.45}, "Y": {"effective_coordination_number": 4.92, "oxygen_bond_angstrom": 2.256, "share_of_its_oxygens_on_Si": 0.4, "share_of_its_oxygens_on_Hf": 0.75}}, "Si_O_Si_bridges": 40, "oxygens_on_one_Si": 16, "O_O_bonds": 0}, "structure_from_the_learned_potentials": {"cell_angstrom": [10.5, 10.5, 29.0], "elements": "O O Si O O O O O O O Si O O O Si Si O O Si Si O O Si Si O O Si O Si Si O Si Si Si Si Si O Si Si O Si O Si O O O O O Si O O O O O O Si O O O O O O O Si O O Si O O O O O Hf O O Hf O O O O O Hf Hf Hf O Hf O O O O Hf O O O Hf O O Hf Hf O O O O O O O Hf O O O Hf Hf Hf O O O O O O O O Hf O O O Hf Hf Hf O Hf O Hf O O Hf O O O O Hf Hf Hf O O B O O B Y B B O O O O O Y Y O O O Y O O", "tags": "01011101001011010000100101111100011100000000010100001111011111011111100021121221221111222221221111221121121221112112212122112112122221121122122111111111111111111111", "positions_angstrom": [[8.918, 8.432, 8.423], [3.093, 0.46, 11.971], [9.775, 1.052, 7.19], [7.687, 9.969, 10.154], [9.465, 8.353, 11.15], [5.541, 0.617, 11.102], [4.837, 8.443, 8.021], [0.251, 7.819, 13.349], [6.283, 1.078, 8.637], [0.777, 1.049, 6.602], [5.246, 1.14, 14.803], [5.702, 6.305, 5.593], [0.389, 0.287, 11.089], [4.901, 6.602, 10.006], [7.134, 6.383, 6.465], [0.146, 0.878, 12.592], [3.78, 4.45, 5.338], [2.109, 9.531, 5.477], [1.842, 8.138, 6.319], [5.511, 2.351, 7.991], [8.016, 8.381, 13.56], [2.535, 3.349, 7.292], [4.111, 5.93, 5.989], [7.925, 3.764, 10.427], [6.579, 3.515, 7.769], [9.704, 10.154, 13.168], [0.588, 1.392, 9.92], [0.687, 4.342, 12.729], [9.409, 8.547, 12.75], [8.346, 8.495, 9.966], [4.159, 5.885, 7.612], [8.142, 3.76, 7.491], [2.794, 3.078, 8.861], [3.038, 7.179, 15.167], [1.745, 3.787, 11.503], [9.656, 3.733, 12.989], [8.94, 2.442, 6.89], [2.239, 0.499, 6.175], [9.228, 8.556, 6.833], [8.087, 7.658, 6.063], [5.133, 6.892, 8.456], [8.111, 5.044, 6.466], [3.501, 2.99, 6.027], [4.367, 2.756, 9.06], [4.866, 2.257, 6.517], [4.513, 7.523, 15.806], [2.849, 6.98, 5.67], [6.603, 4.681, 10.464], [3.508, 9.333, 8.351], [3.264, 0.193, 7.457], [6.653, 6.576, 8.007], [2.259, 8.384, 7.888], [7.328, 7.317, 10.441], [3.151, 3.719, 12.276], [3.518, 6.385, 13.823], [4.294, 10.083, 11.322], [0.204, 7.961, 6.375], [2.227, 4.185, 9.935], [7.62, 2.166, 10.573], [5.841, 6.151, 12.435], [4.76, 8.881, 12.239], [10.386, 8.811, 15.412], [8.663, 4.085, 9.002], [6.81, 0.818, 10.144], [3.604, 9.67, 9.903], [0.603, 2.659, 10.996], [6.213, 6.206, 10.89], [1.974, 1.681, 9.168], [9.636, 2.076, 13.066], [9.102, 10.183, 6.58], [2.8, 1.732, 5.245], [9.939, 0.973, 8.809], [10.317, 8.034, 23.329], [6.684, 10.058, 18.086], [5.046, 10.313, 20.128], [6.817, 2.787, 23.331], [1.378, 2.789, 19.651], [1.57, 4.08, 23.703], [3.317, 1.311, 21.942], [8.072, 1.758, 16.304], [10.316, 9.286, 21.745], [3.317, 2.785, 23.329], [4.457, 4.638, 13.635], [10.37, 9.282, 19.646], [10.369, 0.454, 18.408], [7.256, 3.684, 15.463], [8.567, 1.641, 23.755], [3.317, 6.562, 21.943], [6.818, 6.561, 21.943], [8.566, 9.33, 23.703], [8.568, 5.449, 22.23], [6.115, 5.115, 14.806], [10.318, 6.564, 21.939], [1.566, 1.639, 23.753], [1.785, 1.228, 18.39], [6.132, 10.282, 14.539], [3.762, 1.048, 14.168], [10.378, 4.059, 19.53], [3.317, 8.036, 23.33], [5.067, 1.639, 23.755], [3.236, 10.264, 18.107], [1.608, 10.413, 20.154], [10.317, 1.313, 21.943], [0.231, 4.983, 17.82], [8.521, 5.401, 19.915], [5.068, 6.889, 23.755], [6.757, 8.882, 19.69], [6.816, 9.285, 21.747], [10.316, 4.036, 21.749], [8.984, 4.125, 14.42], [5.023, 0.824, 18.251], [8.351, 0.961, 18.174], [6.818, 8.034, 23.33], [1.574, 5.327, 20.08], [7.137, 6.912, 18.586], [5.063, 4.08, 23.704], [8.564, 4.081, 23.705], [8.743, 7.821, 19.924], [6.817, 1.312, 21.943], [1.416, 2.167, 16.775], [8.57, 6.889, 23.755], [5.067, 0.199, 22.23], [6.802, 4.354, 17.404], [8.856, 2.85, 19.085], [3.317, 4.036, 21.745], [3.203, 3.973, 19.623], [6.947, 3.868, 19.291], [1.566, 0.2, 22.228], [5.127, 4.811, 19.821], [5.067, 5.45, 22.231], [5.066, 9.33, 23.703], [8.566, 0.2, 22.23], [6.817, 4.034, 21.747], [5.062, 7.811, 19.692], [3.29, 8.914, 19.644], [1.565, 9.33, 23.701], [0.039, 8.187, 17.739], [8.489, 10.373, 20.061], [3.317, 9.284, 21.746], [10.317, 2.785, 23.331], [1.518, 6.591, 18.217], [1.566, 5.45, 22.231], [1.566, 6.889, 23.755], [3.062, 4.98, 17.922], [8.188, 6.689, 19.404], [5.061, 1.343, 16.382], [6.092, 2.464, 14.28], [2.815, 0.864, 13.226], [8.257, 10.491, 14.902], [0.807, 8.323, 14.496], [9.95, 8.868, 16.708], [1.418, 7.927, 19.814], [8.79, 4.212, 11.71], [1.911, 6.398, 16.069], [3.554, 3.939, 15.139], [3.699, 2.238, 18.859], [5.0, 6.38, 17.816], [1.711, 4.103, 16.044], [8.85, 9.66, 16.869], [3.216, 7.577, 18.108], [1.476, 1.096, 13.504], [5.755, 7.906, 13.79], [2.147, 8.48, 14.68], [6.546, 1.99, 18.972]]}, "structure_after_r2SCAN": {"cell_angstrom": [10.5, 10.5, 29.0], "elements": "O O Si O O O O O O O Si O O O Si Si O O Si Si O O Si Si O O Si O Si Si O Si Si Si Si Si O Si Si O Si O Si O O O O O Si O O O O O O Si O O O O O O O Si O O Si O O O O O Hf O O Hf O O O O O Hf Hf Hf O Hf O O O O Hf O O O Hf O O Hf Hf O O O O O O O Hf O O O Hf Hf Hf O O O O O O O O Hf O O O Hf Hf Hf O Hf O Hf O O Hf O O O O Hf Hf Hf O O B O O B Y B B O O O O O Y Y O O O Y O O", "tags": "01011101001011010000100101111100011100000000010100001111011111011111100021121221221111222221221111221121121221112112212122112112122221121122122111111111111111111111", "positions_angstrom": [[8.918, 8.432, 8.423], [3.133, 0.273, 12.07], [9.775, 1.052, 7.19], [7.654, 9.941, 10.153], [9.474, 8.35, 11.128], [5.512, 0.644, 11.09], [4.837, 8.443, 8.021], [0.307, 8.049, 13.347], [6.283, 1.078, 8.637], [0.777, 1.049, 6.602], [5.265, 1.565, 14.585], [5.702, 6.305, 5.593], [0.482, 0.196, 11.022], [4.906, 6.581, 10.0], [7.134, 6.383, 6.465], [0.188, 1.041, 12.439], [3.78, 4.45, 5.338], [2.109, 9.531, 5.477], [1.842, 8.138, 6.319], [5.511, 2.351, 7.991], [8.084, 8.498, 13.558], [2.535, 3.349, 7.292], [4.111, 5.93, 5.989], [7.906, 3.734, 10.4], [6.579, 3.515, 7.769], [9.655, 10.325, 12.952], [0.634, 1.305, 9.881], [0.668, 4.379, 12.684], [9.442, 8.689, 12.707], [8.345, 8.48, 9.961], [4.159, 5.885, 7.612], [8.142, 3.76, 7.491], [2.794, 3.078, 8.861], [3.105, 7.446, 14.932], [1.745, 3.78, 11.524], [9.616, 3.827, 12.968], [8.94, 2.442, 6.89], [2.239, 0.499, 6.175], [9.228, 8.556, 6.833], [8.087, 7.658, 6.063], [5.133, 6.892, 8.456], [8.111, 5.044, 6.466], [3.501, 2.99, 6.027], [4.367, 2.756, 9.06], [4.866, 2.257, 6.517], [4.554, 7.794, 15.617], [2.849, 6.98, 5.67], [6.571, 4.625, 10.389], [3.508, 9.333, 8.351], [3.264, 0.193, 7.457], [6.653, 6.576, 8.007], [2.259, 8.384, 7.888], [7.36, 7.264, 10.408], [3.154, 3.772, 12.267], [3.597, 6.552, 13.664], [4.353, 10.009, 11.333], [0.204, 7.961, 6.375], [2.133, 4.138, 9.936], [7.643, 2.134, 10.58], [5.924, 6.056, 12.378], [4.963, 8.804, 12.148], [10.651, 9.389, 15.263], [8.663, 4.085, 9.002], [6.793, 0.802, 10.147], [3.62, 9.66, 9.904], [0.673, 2.491, 11.128], [6.239, 6.158, 10.828], [1.989, 1.676, 9.146], [9.625, 2.174, 13.111], [9.102, 10.183, 6.58], [2.8, 1.732, 5.245], [9.939, 0.973, 8.809], [10.323, 8.305, 23.058], [6.687, 10.36, 17.81], [5.048, 10.602, 19.852], [6.822, 3.057, 23.061], [1.376, 3.081, 19.376], [1.576, 4.35, 23.432], [3.323, 1.582, 21.671], [8.061, 2.122, 16.093], [10.321, 9.557, 21.475], [3.323, 3.056, 23.059], [4.494, 4.732, 13.575], [10.382, 9.565, 19.38], [10.377, 0.75, 18.163], [7.192, 4.013, 15.39], [8.573, 1.912, 23.485], [3.323, 6.833, 21.673], [6.824, 6.832, 21.672], [8.571, 9.6, 23.433], [8.573, 5.72, 21.96], [6.097, 5.55, 14.838], [10.324, 6.834, 21.669], [1.572, 1.91, 23.483], [1.791, 1.532, 18.109], [6.246, 10.834, 14.235], [3.743, 1.372, 14.09], [10.385, 4.355, 19.258], [3.323, 8.306, 23.06], [5.072, 1.91, 23.484], [3.264, 10.573, 17.805], [1.632, 10.706, 19.874], [10.322, 1.583, 21.672], [0.239, 5.285, 17.551], [8.521, 5.694, 19.657], [5.073, 7.16, 23.485], [6.762, 9.17, 19.411], [6.822, 9.556, 21.476], [10.322, 4.307, 21.478], [8.95, 4.365, 14.339], [5.036, 1.137, 17.987], [8.358, 1.266, 17.943], [6.824, 8.305, 23.06], [1.562, 5.616, 19.822], [7.149, 7.219, 18.32], [5.068, 4.351, 23.433], [8.569, 4.352, 23.435], [8.761, 8.108, 19.661], [6.823, 1.583, 21.673], [1.343, 2.5, 16.532], [8.575, 7.16, 23.485], [5.073, 0.47, 21.96], [6.772, 4.644, 17.286], [8.859, 3.136, 18.864], [3.322, 4.306, 21.475], [3.198, 4.263, 19.359], [6.948, 4.119, 19.161], [1.571, 0.47, 21.957], [5.12, 5.094, 19.618], [5.072, 5.72, 21.96], [5.072, 9.6, 23.433], [8.571, 0.471, 21.96], [6.822, 4.305, 21.477], [5.074, 8.101, 19.443], [3.31, 9.22, 19.363], [1.571, 9.601, 23.431], [0.036, 8.482, 17.481], [8.489, 10.655, 19.794], [3.323, 9.555, 21.476], [10.323, 3.056, 23.061], [1.542, 6.9, 17.964], [1.572, 5.72, 21.96], [1.571, 7.16, 23.485], [3.067, 5.306, 17.702], [8.193, 6.981, 19.141], [5.213, 1.829, 16.169], [5.924, 3.011, 14.028], [2.826, 0.92, 13.204], [8.314, 10.89, 14.657], [0.952, 8.701, 14.368], [10.022, 9.256, 16.471], [1.432, 8.225, 19.558], [8.79, 4.235, 11.649], [1.919, 6.72, 15.812], [3.538, 4.215, 15.105], [3.7, 2.534, 18.592], [5.026, 6.622, 17.563], [1.597, 4.421, 15.765], [8.869, 9.979, 16.609], [3.236, 7.877, 17.855], [1.481, 1.183, 13.417], [5.918, 7.784, 13.741], [2.307, 8.792, 14.434], [6.549, 2.261, 18.79]]}, "run_times": ["melt and quench of 2 cells with the learned potential PET-MAD, 64 runs (164 atoms): 2,114 to 5,485 s each on 4 vCPUs (AMD EPYC, Intel Xeon).", "r²SCAN relaxation, 128 runs (164 atoms): 118 to 1,173 s each on 16 vCPUs (AMD EPYC, Intel Xeon).", "HSE06 single point, 4 runs (164 atoms): 602 to 1,145 s each on 16 vCPUs (Intel Xeon)."]}